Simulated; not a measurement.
{"formula": "SrAgSeBr", "space_group": "R-3m", "property": "orbital make-up of the electronic states", "method": {"name": "r²SCAN+rVV10, with Löwdin's projections of the states", "program": "our DFT code", "known_error": "In our tests on 61 crystals, our DFT code and VASP agreed within 0.05 eV on a centre and 1 point on a share nine times in ten, but another choice of orbitals often changes a share by 10 to 60% of itself, and typically moves a centre by 0.1 eV, or by 0.3 for an early metal's d and 0.7 for a metal's p."}, "notes": ["Our DFT code projects the states on free atoms' orbitals, made orthogonal by Löwdin's method, and our own script averages over energy, so counts and shares are approximate.", "A shell's centre is the mean energy of the middle 80% of its filled states, over all its element's atoms, and its marks are the means around their 10% and 90% points. Its count includes its share of the bonds, so a formally empty shell has one too.", "Energies are from the valence-band top, and states are counted down to −12 eV, or −17 for Se 4p and Br 4p. A shell may have gaps between its marks, so its centre is a mean and needn't be a level. Weight in a distant band can pull a mark far out, and the centre too.", "The shares of the highest filled and the lowest empty state are means over any states that are degenerate with them. Those within 0.3 eV can differ, since a flatter band nearby can outweigh that state.", "The empty d shell of Sr is projected on for the shares, and not for the counts.", "The d shell of Sr is wide enough to take in part of the neighbours' states, so its weight in the filled states can be too high.", "These states are calculated without spin–orbit coupling, which would split Br 4p and Se 4p.", "The remaining notes are on the crystal's structure and ground state.", "r²SCAN+rVV10 puts Cu's and Ag's filled d levels too high, so such a compound's gap is typically 0.6 to 1.1 eV too narrow, and can close."], "caution": "Some of these results are doubtful; see the notes after them.", "values": {"filled_shells": {"Ag 4d": {"electrons_per_atom": 9.9, "centre_eV": -3.17, "lower_mark_eV": -4.1, "upper_mark_eV": -1.4}, "Se 4p": {"electrons_per_atom": 5.2, "centre_eV": -2.18, "lower_mark_eV": -4.2, "upper_mark_eV": -0.3}, "Br 4p": {"electrons_per_atom": 5.7, "centre_eV": -2.59, "lower_mark_eV": -3.2, "upper_mark_eV": -2.0}}, "shares_within_0.3_eV_of_the_valence_band_top_percent": {"Se 4p": 61, "Ag 4d": 26, "Sr 4d": 6, "Br 4p": 4, "the rest": 3}, "shares_within_0.3_eV_of_the_conduction_band_bottom_percent": {"Se 4p": 14, "Br 4p": 5, "Sr 4d": 2, "the rest": 79}, "shares_of_the_highest_filled_state_percent": {"Se 4p": 66, "Ag 4d": 22, "Sr 4d": 7, "Br 4p": 4, "the rest": 1}, "shares_of_the_lowest_empty_state_percent": {"Se 4p": 11, "Br 4p": 3, "the rest": 86}}, "structure": {"cell": {"a": 4.451, "c": 40.036}, "sites": [["Ag", "6c", 0, 0, 0.1881], ["Sr", "6c", 0, 0, 0.4102], ["Se", "6c", 0, 0, 0.12], ["Br", "6c", 0, 0, 0.2965]], "relaxed_in": "r²SCAN+rVV10", "starting_structure": "a calculated one from the Alexandria database"}, "ground_state": {"method": "r²SCAN+rVV10", "program": "our DFT code", "energy_above_hull_meV_per_atom": 36, "magnetic_order": "none"}, "notes_on_the_results": {"notes": ["The rest of the states lies in shells that aren't named, such as most elements' outer s, or in no orbital, as between the atoms. At the conduction-band bottom it is so large that the named shells are a poor description. Most metals' empty p shells aren't projected on, so their neighbours' counts and shares take in part of that weight."]}, "run_times": {"this_property": ["Our DFT code, r²SCAN+rVV10 single point with density of states, 2 runs (8 atoms, 7×7×7 k-mesh, 15×15×15 k-mesh for the density of states): 34 to 48 s each on 16 vCPUs.", "Of these, the runs added for the analysis of the shells (methods run: r²SCAN+rVV10) used 9.1 vCPU-minutes.", "Of these, the runs added for the analysis of the band edges (methods run: r²SCAN+rVV10) used 13 vCPU-minutes.", "A calculation may also rest on runs that weren't added for it."]}}